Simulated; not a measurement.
{"formula": "Li2Mg2(SO4)3", "space_group": "Pbcn", "property": "point defect", "of": {"defect": "interstitial O"}, "method": {"name": "r²SCAN supercell at one k-point, searched from several starting structures in PBEsol, corrected for its size, and set against HSE06's band edges", "program": "VASP 6.6.1, with our DFT code for the band edges and the permittivity, and pydefect 0.10.1 for the correction"}, "notes": ["Charges from +2 to −2 were calculated, in a supercell of 76 atoms whose images lie 8.6 Å apart. There, at one mean-value k-point, away from Γ, VASP relaxed 16 defect structures with PBEsol, and then, with r²SCAN, the best at each charge that the defect held. A relaxation stops, often at its first step in the second functional, once it is predicted to gain under 4 meV more in the first or 8 meV in the second, and that gain is counted. One that runs out of steps may have up to 50 meV left. The size correction (after Kumagai and Oba) uses a static permittivity of 5.2 to 5.5 by axis.", "The remaining notes are on the crystal's structure and ground state.", "The gap in r²SCAN is typically 20 to 30% too narrow, by our tests."], "caution": "Some of these results are doubtful; see the notes after them.", "structure": {"cell": {"a": 12.143, "b": 8.56, "c": 8.707}, "sites": [["Li", "8d", 0.1808, 0.2146, 0.2233], ["Mg", "8d", 0.1106, 0.2542, 0.5417], ["S", "4c", 0, 0.4528, 0.25], ["S", "8d", 0.1484, 0.1049, 0.8953], ["O", "8d", 0.0353, 0.1483, 0.9305], ["O", "8d", 0.0629, 0.4535, 0.6412], ["O", "8d", 0.0786, 0.3491, 0.332], ["O", "8d", 0.16, 0.0672, 0.3925], ["O", "8d", 0.1819, 0.1671, 0.7432], ["O", "8d", 0.2226, 0.1697, 0.015]], "relaxed_in": "r²SCAN", "starting_structure": "a measured one from the Crystallography Open Database"}, "values": {"host_band_gap_eV": 7.77, "stable_charges": [1, 0, -1, -2], "transition_levels": [{"charges": "+1/0", "above_valence_band_eV": 1.73, "below_conduction_band_eV": 6.04}, {"charges": "0/-1", "above_valence_band_eV": 3.82, "below_conduction_band_eV": 3.95}, {"charges": "-1/-2", "above_valence_band_eV": 4.2, "below_conduction_band_eV": 3.57}], "formation_energy_with_fermi_level_at_valence_band_top_eV": {"+2": 2.19, "+1": 1.94, "0": 3.67, "-1": 7.49, "-2": 11.69}, "formation_energy_with_fermi_level_in_mid_gap_eV": 3.6, "growth_for_these_energies": {"favours_the_defect": "most", "chemical_potentials_from_elements_at_0_K_eV": {"O": -1.1}, "in_equilibrium_with": ["O₂ gas at 1000 K and 1 bar"]}, "opposite_growth": {"chemical_potentials_from_elements_at_0_K_eV": {"O": -2.28}, "in_equilibrium_with": ["elemental S", "solid Li₂SO₄ from the Materials Project", "solid MgO from the Materials Project"], "adds_to_formation_energy_eV": 1.18}, "unpaired_electrons": {"+1": 1, "0": 0, "-1": 1, "-2": 0}, "capture_of_a_carrier": {"charge_before": 0, "captures": "electron", "zero_phonon_line_eV": 3.95, "relaxation_energy_eV": 4.25, "mean_phonon_energy_meV": null, "huang_rhys_factor": null, "classical_barrier_to_nonradiative_capture_eV": null, "emission_peak_if_radiative_eV": null, "emission_width_at_300_K_eV": null}}, "ground_state": {"method": "r²SCAN", "program": "our DFT code", "energy_above_hull_meV_per_atom": 0, "magnetic_order": "none"}, "notes_on_the_results": {"notes": ["Aligned by the mean electrostatic potential, HSE06's valence-band top lies 0.87 eV below r²SCAN's, and its conduction-band bottom 0.40 eV above r²SCAN's, whose gap is 6.50 eV with the supercell's settings. Unless it is said below, a deep level stays put while those edges move, so its depth changes by that edge's shift.", "At a charge of −2, it has 1 S at 1.71 Å, 1 Li at 1.90 Å and 1 Mg at 2.07 Å, and one Li atom has moved 0.9 Å towards it. At a charge of −1, with one unpaired electron and 93% of the atoms' spin on two O, it has 1 S at 1.70 Å, 1 Li at 2.01 Å and 1 O at 2.01 Å. At a charge of 0, it has 1 O at 1.49 Å. At a charge of +1, with one unpaired electron and 72% of the atoms' spin on one O, it has 1 O at 1.34 Å.", "At a charge of +2 it or the atoms near it can rearrange, but the best such structure that was found misses being stable by 0.25 eV where it comes nearest: it has 2 O at 1.44 to 1.49 Å.", "From its element at 0 K, whatever else that would form, it costs 1.10 eV less.", "At a charge of 0 the defect can capture an electron from the conduction-band bottom, which frees 3.95 eV. The atoms then rearrange, by 22.0 amu^½ Å in mass-weighted distance, and give 4.25 eV to phonons, which is more than that, so it gives off no light. Of that relaxation, 0.37 eV is the correction for the cell's size, mostly for the ions' polarisation beyond it. The motion and its forces are only those within the cell. An atom moves by 1.5 Å or more, so that distance is too long if a like site lies nearer. By the forces that set off that motion, the phonons' mean energy is 60 meV, and so the Huang–Rhys factor is 71. The two states' parabolas cross 0.01 eV up, which is the classical barrier to capture without light. Any error in HSE06's gap passes into these energies. One pair of parabolas doesn't describe so long a move, so the phonons' energy, the Huang–Rhys factor and the barrier can't be trusted. The electron is taken from its band's edge, though by this method it first traps itself in this crystal, by 1.67 eV, which would lower the zero-phonon line by as much. In our tests in GaN, this method's emission peaks were 0.15 to 0.9 eV too low.", "O₂ is taken as no richer than at 1000 K and 1 bar, and all else is at 0 K. With the Fermi level less than 1.92 eV below the conduction-band bottom its energy is below zero, so it would form until it had pushed the Fermi level back.", "The size correction reaches 1.6 eV, so the energy at a charge of +2 is less sure. Each charge's spin was chosen at a k-point that splits degenerate levels, and in PBEsol unless another came close there, so a higher one may be the true one. Only its likeliest places were calculated, so a lower one may have been missed. Only the nearest neighbours are listed, so longer bonds may be left out. HSE06 often makes so wide a gap too narrow, by a few tenths of an eV or, in the widest, by over 2 eV, so levels may lie further from one edge or both than is given, and one just inside the true gap may be missed. The edges' error also passes into the formation energies of charged states, and of those with a shallow or localised carrier."], "on_the_method": {"known_error": "This sort of defect wasn't checked systematically, but donors' levels deeper than 0.1 eV were 0.4 eV from measured ones on average, and anion vacancies' 0.6 eV; formation energies were 0.5 eV off for Schottky and Frenkel pairs, nearly all in halides, and a like calculation of neutral oxygen vacancies was 0.8 eV off."}}, "run_times": {"this_property": ["Our DFT code, r²SCAN single point (76 atoms, 18 k-points): 9 s on 16 vCPUs (AMD EPYC).", "Our DFT code, HSE06 single point (76 atoms, 8 k-points): 5.8 min on 32 vCPUs (Intel Xeon).", "Our DFT code, r²SCAN single point with band energies (76 atoms, 24 k-points, bands at 4 k-points): 12 s on 16 vCPUs (AMD EPYC).", "Our DFT code, r²SCAN DFPT Γ-point phonons, permittivity and Born charges with their ground state (76 atoms, 18 k-points, further k-points of its own for the field's response): 9.7 min on 16 vCPUs (Intel Xeon).", "pydefect, finite-size charge corrections, 17 runs: 2 to 3 s each on 4 vCPUs, summing to 37 s.", "Its runs, timed or not, include those on the perfect crystal, and any on an element, but not those behind its hull of competing phases."]}}